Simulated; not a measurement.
{"formula": "K2NaCrO4", "space_group": "I-4", "property": "refractive index and optical absorption", "method": {"name": "r²SCAN+U by independent particles, moved to HSE06's gap, without excitons, local fields, phonons or spin–orbit coupling", "program": "dft", "known_error": "We have no test on magnets, and in our tests on 54 other crystals with direct gaps over 1.2 eV, it missed the refractive index measured below the gap by 3% on average."}, "notes": ["The onsets share the error of HSE06's gap. In our tests on 44 magnetic insulators of 3d metals, HSE06 missed the measured gap, mostly an edge of absorption, by 0.7 eV on average, and was usually too wide.", "The remaining notes are on the crystal's structure and ground state.", "r²SCAN+U can choose the wrong magnetic order, or give one to a crystal that really has none."], "caution": "Some of these results are doubtful; see the notes after them.", "values": {"refractive_index_at_long_wavelengths": 1.72, "electronic_permittivity": 2.94, "refractive_index_at_589_nm": 1.75, "refractive_index_at_589_nm_by_polarisation": {"across c": 1.76, "along c": 1.75}, "birefringence_at_long_wavelengths": 0.014, "birefringence_at_589_nm": 0.008, "abbe_number": null, "onset_of_direct_absorption_at_1_per_μm_eV": 2.67, "onset_above_band_gap_eV": 0.18, "onset_of_direct_absorption_at_10_per_μm_eV": 4.35, "direct_absorption_at_589_nm_per_μm": 0, "efficiency_of_an_ideal_solar_cell_0.5_μm_thick_by_direct_absorption_percent": 1.5}, "structure": {"cell": {"a": 6.045, "c": 7.152}, "sites": [["K", "2a", 0, 0, 0], ["K", "2c", 0, 0.5, 0.25], ["Na", "2b", 0, 0, 0.5], ["Cr", "2d", 0, 0.5, 0.75], ["O", "8g", 0.1431, 0.3097, 0.6222]], "relaxed_in": "r²SCAN+U (U = 1 eV on Cr)", "starting_structure": "a calculated one from the Alexandria database"}, "ground_state": {"method": "r²SCAN+U", "program": "dft", "energy_above_hull_meV_per_atom": 25, "magnetic_order": "antiferromagnetic", "kind_of_order_is_decided_in_this_method": false}, "notes_on_the_results": {"notes": ["Every transition is moved up by 1.83 eV, which makes the least direct gap 2.67 eV, as in HSE06. The band gap in HSE06 is 2.49 eV, and without phonons nothing is absorbed between the two.", "The transition across r²SCAN+U's least direct gap is forbidden or nearly so: its Kane energy 2|p|²/m is under 0.01 eV. No transition at that point up to 3.0 eV higher has a mean Kane energy of 1 eV.", "Some polarisation reaches 1 per μm at 2.67 eV, but from 2.76 to 3.55 eV none does, and only at 4.23 eV do they all. In between, the strongest absorption falls back to 0.00 per μm, at 2.89 eV.", "Up to 10 eV, the mean ε₂, smoothed by 0.1 eV, has 6 peaks, of which the lowest in energy and the most prominent are 0.73 at 4.4 eV, 2.1 at 5.1 eV, 3.8 at 7.0 eV and 5.2 at 8.8 eV.", "The mean index rises by 0.0385 from 656 to 486 nm, for an Abbe number of 19.5, which doesn't count, since the crystal absorbs at or near those wavelengths.", "Sunlight (AM1.5G) offers 6.3 mA/cm² above the band gap of 2.49 eV, of which a film 500 nm thick on a mirror, with no reflection at its front, absorbs 0.8 by direct transitions. With only the radiative loss of a perfect absorber with that gap, a film's efficiency would be 1.5%. That is as uncertain as the absorption near the edge.", "The shift exceeds the gap that it corrects, so the strength of the absorption near the edge is uncertain. Where that absorption is strong, the index is uncertain too, even at long wavelengths. In a magnet one shift for all transitions is crude, and those within an ion's own shell, which colour many such crystals, are missing.", "The order of its spins splits polarisations that the given structure makes alike, so the spread of the onsets is unsure, and the birefringence may owe something to that order.", "A weaker band lies below the main absorption, and the onset at 1 per μm may be either's.", "The remaining notes are on the crystal's structure and ground state.", "The magnetic order is undecided, since the lowest states are too close to rank with confidence.", "The gap depends on the order: in r²SCAN+U and on the same k-points, another state, with a net moment of 1.0 μB per formula unit, has a gap that is 0.16 eV narrower.", "In our tests on oxides of tetravalent or pentavalent Cr, so narrow a gap in r²SCAN with a U was typically a quarter of HSE06's. So it may be several times too narrow, though the only one that we could set against measurement was too wide."]}, "run_times": {"this_property": ["HSE06 single point with band energies (16 atoms, 30 k-points, bands at 4 k-points, spin-polarised): 43 s on 16 vCPUs (AMD EPYC).", "r²SCAN+U single point with independent-particle optics (16 atoms, 144 k-points, 72-point k-mesh for the optics, 129 bands, k·p interpolation between the k-points, spin-polarised): 42 s on 16 vCPUs (AMD EPYC).", "r²SCAN+U single point with independent-particle optics (16 atoms, 144 k-points, 1 k-point for the optics, 32 empty bands, spin-polarised): 49 s on 16 vCPUs (AMD EPYC).", "Together these used 36 vCPU-minutes."]}}